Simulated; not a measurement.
{"formula": "La6SnO12", "space_group": "P-1", "property": "orbital make-up of the electronic states", "method": {"name": "r²SCAN, with Löwdin's projections of the states", "program": "our DFT code", "known_error": "In our tests on 61 crystals, our DFT code and VASP agreed within 0.05 eV on a centre and 1 point on a share nine times in ten, but another choice of orbitals often changes a share by 10 to 60% of itself, and typically moves a centre by 0.1 eV, or by 0.3 for an early metal's d and 0.7 for a metal's p."}, "notes": ["Our DFT code projects the states on free atoms' orbitals, made orthogonal by Löwdin's method, and our own script averages over energy, so counts and shares are approximate.", "A shell's centre is the mean energy of the middle 80% of its filled states, over all its element's atoms, and its marks are the means around their 10% and 90% points. Its count includes its share of the bonds, so a formally empty shell has one too.", "What a shell has below the lowest energy that is counted, as in the 2s bands of N, O and F, is left out, so its count can be short.", "Energies are from the Fermi level, and states are counted down to −12 eV, or −17 for Sn 5s. A shell may have gaps between its marks, so its centre is a mean and needn't be a level. Weight in a distant band can pull a mark far out, and the centre too.", "Densities of states are of both spins, and are converged to about 5%, except beside narrow peaks and in dips. Those at the Fermi level are averaged over about 0.1 eV, so beside a steep edge they take in its tail.", "The rest of the states lies in shells that aren't named, such as most elements' outer s, or in no orbital, as between the atoms. Most metals' empty p shells aren't projected on, so their neighbours' counts and shares take in part of that weight.", "The d shell of La is wide enough to take in part of the neighbours' states, so its weight in the filled states and at the Fermi level can be too high.", "The f shell of La is empty in the free atom, so its count is mixed in from other states, and its weight in the filled states and at the Fermi level depends much on the projection.", "These states are calculated without spin–orbit coupling, which would split Sn 5p.", "The remaining notes are on the crystal's structure and ground state.", "r²SCAN can give a metal moments that are too large, or that the real one lacks, and can choose the wrong order."], "caution": "The crystal's structure or ground state is in some doubt; see the notes after the results.", "values": {"filled_shells": {"La 5d": {"electrons_per_atom": 1.1, "centre_eV": -1.84, "lower_mark_eV": -3.0, "upper_mark_eV": -0.8}, "La 4f": {"electrons_per_atom": 0.2, "centre_eV": -0.98, "lower_mark_eV": -2.3, "upper_mark_eV": -0.3}, "Sn 5s": {"electrons_per_atom": 0.7, "centre_eV": -5.5, "lower_mark_eV": -7.1, "upper_mark_eV": -5.0}, "Sn 5p": {"electrons_per_atom": 0.9, "centre_eV": -3.11, "lower_mark_eV": -3.5, "upper_mark_eV": -2.2}, "O 2p": {"electrons_per_atom": 4.8, "centre_eV": -1.37, "lower_mark_eV": -2.9, "upper_mark_eV": -0.4}}, "states_at_the_fermi_level_per_eV_per_atom": 0.2, "mean_states_per_eV_per_atom_in_ranges_from_the_fermi_level": {"−1.5 to 0 eV": 1.31, "−0.3 to 0 eV": 0.7, "0 to 0.3 eV": 0.17, "0 to 1.5 eV": 0.07}, "shares_at_the_fermi_level_percent": {"O 2p": 90, "La 4f": 3, "La 5d": 3, "the rest": 4}, "states_at_the_fermi_level_per_eV_per_atom_of_its_element": {"La 5d": 0.016, "La 4f": 0.02, "Sn 5s": 0.001, "Sn 5p": 0.002, "O 2p": 0.28}}, "structure": {"cell": {"a": 6.751, "b": 6.876, "c": 6.976, "alpha": 98.77, "beta": 101.66, "gamma": 96.58}, "sites": [["La", "2i", 0.1485, 0.6087, 0.2816], ["La", "2i", 0.2964, 0.1346, 0.5983], ["La", "2i", 0.3887, 0.7028, 0.8574], ["Sn", "1a", 0, 0, 0], ["O", "2i", 0.0428, 0.7016, 0.9369], ["O", "2i", 0.0597, 0.9579, 0.2951], ["O", "2i", 0.1539, 0.4405, 0.5751], ["O", "2i", 0.2991, 0.0621, 0.9538], ["O", "2i", 0.4122, 0.8216, 0.5606], ["O", "2i", 0.4565, 0.5988, 0.1802]], "relaxed_in": "r²SCAN", "starting_structure": "a calculated one from the Alexandria database"}, "ground_state": {"method": "r²SCAN", "program": "our DFT code", "energy_above_hull_meV_per_atom": 99, "magnetic_order": "ferromagnetic"}, "notes_on_the_results": {"notes": ["Within 1.5 eV of the Fermi level the density of states, per eV and atom and averaged over about 0.1 eV, is highest (1.66) at −0.55 eV. It stays above half of that from −2.43 to −0.18 eV, which reaches beyond those 1.5 eV. Within 1.5 eV of the Fermi level it is lowest (0.000) at the upper end of that range.", "The remaining notes are on the crystal's structure and ground state.", "The crystal's relaxation began in space group R-3 with 19 atoms in the primitive cell, and didn't keep that symmetry.", "The crystal's carriers and moments are those of holes in its anions' p bands. A functional without exact exchange spreads such holes too far, and so can a hybrid on the same symmetric structure. A real crystal would probably trap them, on single anions or in bonds between two, and not be a magnetic metal."]}, "run_times": {"this_property": ["Our DFT code, r²SCAN single point with density of states (38 atoms, 108 k-points, 500-point k-mesh for the density of states, spin-polarised): 14 min on 16 vCPUs (Intel Xeon)."]}}